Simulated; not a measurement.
{"formula": "Bi4SnS7", "space_group": "Cm", "property": "effective masses", "method": {"name": "r²SCAN+rVV10 without spin–orbit coupling or phonons, as the bare bands' conductivity masses, averaged over each edge's carriers at 300 K", "program": "The DFT code and BoltzTraP2 26.3.1", "known_error": "In our tests on two lead chalcogenides, of whose gaps spin–orbit coupling takes much, masses without it were about four times the measured ones or more."}, "notes": ["A carrier's mass is the harmonic mean over directions.", "The distance to the next band is the least at one k-point, among the states within 0.1 eV of the edge.", "Coordinates of k are in the reciprocal axes of the conventional cell.", "The remaining notes are on the crystal's structure and ground state.", "Without spin–orbit coupling, the gap in r²SCAN+rVV10 of a compound of Pb, Bi or Po can be far wider than the real one, as it is in PbTe and Bi₂Te₃.", "With spin–orbit coupling a gap in r²SCAN+rVV10 is usually too narrow, so it needn't be nearer the real one than the gap without."], "caution": "Some of these results are doubtful; see the notes after them.", "structure": {"cell": {"a": 13.309, "b": 3.944, "c": 11.829, "beta": 103.16}, "sites": [["Bi", "2a", 0, 0, 0], ["Bi", "2a", 0.1171, 0, 0.4364], ["Bi", "2a", 0.3113, 0, 0.1896], ["Bi", "2a", 0.6856, 0, 0.8164], ["Sn", "2a", 0.8733, 0, 0.5639], ["S", "2a", 0.0433, 0, 0.7807], ["S", "2a", 0.2571, 0, 0.642], ["S", "2a", 0.348, 0, 0.9546], ["S", "2a", 0.5078, 0, 0.5071], ["S", "2a", 0.6591, 0, 0.0437], ["S", "2a", 0.7468, 0, 0.349], ["S", "2a", 0.9581, 0, 0.2201]], "relaxed_in": "r²SCAN+rVV10", "starting_structure": "a calculated one from the Alexandria database"}, "values": {"electron_mass_mₑ": 0.33, "electron_masses_by_direction_mₑ": {"along b": 0.21, "at 2° from a": 0.28, "at 2° from the normal to the ab plane": 1.1}, "electron_density_of_states_mass_mₑ": 0.62, "effective_density_of_conduction_states_at_300_K_per_cm3": 1.2e+19, "conduction_bottom_at": "near k = (0.95, 0, 0.16)", "distance_to_the_next_conduction_band_eV": 0.22, "hole_mass_mₑ": 0.71, "hole_masses_by_direction_mₑ": {"at 2° from c": 0.46, "along b": 0.82, "at 2° from the normal to the bc plane": 1.2}, "hole_density_of_states_mass_mₑ": 1.7, "effective_density_of_valence_states_at_300_K_per_cm3": 5.5e+19, "valence_top_at": "near k = (0.68, 0.04, 0.11)", "distance_to_the_next_valence_band_eV": 0.9}, "ground_state": {"method": "r²SCAN+rVV10", "program": "dft", "energy_above_hull_meV_per_atom": 49, "magnetic_order": "none"}, "notes_on_the_results": {"notes": ["Spin–orbit coupling, which is left out, takes much of HSE06's gap, so the real masses may be far from these, and even several times lighter.", "Spin–orbit coupling may invert these bands, which would make these masses false.", "The remaining notes are on the crystal's structure and ground state.", "Another structure of this formula, one built by analogy with a form of SnSb₄S₇, in space group P2_1/m, lies 23 meV per atom below the crystal.", "Spin–orbit coupling takes the ground state's density of states at the Fermi level from 0.00 to 0.04 per eV per atom."]}, "run_times": {"this_property": ["r²SCAN+rVV10 single point with band energies, 6 runs (12 atoms, 80 k-points): from 11 s (bands at 64 k-points) to 28 s (bands at 320 k-points) on 16 vCPUs (AMD EPYC), summing to 2.0 min.", "r²SCAN+rVV10 single point with band energies (12 atoms, 80 k-points, bands at 2 k-points): 17 s on 4 vCPUs (AMD EPYC).", "BoltzTraP2, band interpolation and Boltzmann transport (12 atoms, 3 bands, 641 irreducible k-points): 26 s on 4 vCPUs (AMD EPYC).", "Together these used 36 vCPU-minutes."]}}